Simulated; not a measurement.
{"formula": "TcAlGe", "space_group": "I4mm", "property": "electric field gradients and quadrupole couplings", "method": {"name": "r²SCAN", "program": "dft", "known_error": "In our tests on 74 crystals, 83 quadrupole couplings of various elements lay typically 10% from the measured ones, and within 25% four times in five, though small ones can be far off."}, "notes": ["The gradients are for atoms at rest. Vzz is the tensor's principal value of largest size. A coupling is the size of eQVzz/h, for the isotope's tabulated quadrupole moment Q (Stone, IAEA, INDC(NDS)-0833, 2021).", "The remaining notes are on the crystal's structure and ground state.", "In an intermetallic compound, boride, carbide or silicide of a transition metal, the gap in r²SCAN can be too wide as well as too narrow."], "values": {"sites": {"Tc": {"Vzz_1e21_V_per_m2": -7.78, "asymmetry": 0.0, "isotope": "99Tc", "quadrupole_coupling_size_MHz": 24.3, "highest_NQR_line_MHz": 4.04}, "Al": {"Vzz_1e21_V_per_m2": -1.7, "asymmetry": 0.0, "Vzz_axis": "along c (along its bonds to Ge and Tc)", "isotope": "27Al", "quadrupole_coupling_size_MHz": 6.02, "highest_NQR_line_MHz": 1.81}, "Ge": {"Vzz_1e21_V_per_m2": -2.47, "asymmetry": 0.0, "isotope": "73Ge", "quadrupole_coupling_size_MHz": 11.7, "highest_NQR_line_MHz": 1.95}}}, "structure": {"cell": {"a": 3.22, "c": 8.164}, "sites": [["Tc", "2a", 0, 0, 0], ["Al", "2a", 0, 0, 0.3323], ["Ge", "2a", 0, 0, 0.657]], "relaxed_in": "r²SCAN", "starting_structure": "a calculated one, made by putting other elements into a structure from the Materials Project or the Crystallography Open Database and relaxing it with the learned potential PET-OMat"}, "ground_state": {"method": "r²SCAN", "program": "dft", "energy_above_hull_meV_per_atom": 0, "magnetic_order": "none"}, "notes_on_the_results": {"notes": ["By Löwdin's projections, Al's p orbital along the axis of Vzz holds 0.78 electrons, and the two across it 0.69 each on average. These counts move charge from anions to cations, so they compare only between sites with like neighbours, and to about 0.03 electron. In our tests an imbalance of under 0.2 electron followed the gradient poorly."]}, "run_times": {"this_property": ["r²SCAN single point with electric field gradients (3 atoms, 864 k-points): 8 s on 4 vCPUs (Intel Xeon).", "r²SCAN single point (3 atoms, 864 k-points): 4 s on 4 vCPUs (AMD EPYC).", "Together these used 48 vCPU-seconds."]}}